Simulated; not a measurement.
{"formula": "K2InGaBr4", "space_group": "P2/m", "property": "band gap", "method": {"name": "HSE06, without phonons or spin–orbit coupling, but for the values that name the coupling", "program": "dft", "known_error": "In our tests on 31 oxides and halides of Zn, Cd, Ga, In, Ge, Sn or Sb, HSE06's gap was nearly always narrower than the measured one, by 0.55 eV on average."}, "notes": ["Coordinates of k are in the reciprocal axes of the conventional cell."], "values": {"band_gap_eV": 3.31, "gap_type": "indirect", "valence_top_at": "zone-boundary point k = (0, 0, 0.5)", "conduction_bottom_at": "zone-boundary point k = (0.5, 0, 0)", "least_direct_gap_eV": 3.35, "least_direct_gap_at": "zone-boundary point k = (0.5, 0, 0)", "band_gap_with_spin_orbit_eV": 3.29}, "structure": {"cell": {"a": 7.939, "b": 4.575, "c": 7.953, "beta": 109.35}, "sites": [["K", "1a", 0, 0, 0], ["K", "1f", 0, 0.5, 0.5], ["In", "1e", 0.5, 0.5, 0], ["Ga", "1g", 0.5, 0, 0.5], ["Br", "2m", 0.2498, 0, 0.7418], ["Br", "2n", 0.2554, 0.5, 0.2594]], "relaxed_in": "r²SCAN+rVV10", "starting_structure": "a calculated one from the Alexandria database"}, "ground_state": {"method": "r²SCAN+rVV10", "program": "dft", "energy_above_hull_meV_per_atom": 103, "band_gap_eV": 2.79, "magnetic_order": "none"}, "notes_on_the_results": {"notes": ["The gap with spin–orbit coupling is HSE06's, less the 0.02 eV that the coupling takes from the gap in r²SCAN on this structure."]}, "run_times": {"this_property": ["HSE06 single point with band energies (8 atoms, 45 k-points, bands at 10 k-points): 14 s on 16 vCPUs (Intel Xeon).", "r²SCAN single point, 2 runs (8 atoms): 10 s (32 k-points) and 20 s (128 k-points) on 4 vCPUs (Intel Xeon).", "r²SCAN single point with band energies (8 atoms, 32 k-points, bands at 102 k-points): 6 s on 16 vCPUs (Intel Xeon).", "r²SCAN single point with band energies (8 atoms, 32 k-points, bands at 51 k-points): 21 s on 4 vCPUs (Intel Xeon).", "r²SCAN+SOC single point with band energies (8 atoms, 32 k-points, with a search for the band edges over many further k-points): 10 s on 16 vCPUs (Intel Xeon).", "Together these used 11 vCPU-minutes.", "Of these, the runs added for a study of the band edges with spin–orbit coupling (methods run: r²SCAN, r²SCAN+SOC) used 7.7 vCPU-minutes.", "A calculation may also rest on runs that weren't added for it."]}}